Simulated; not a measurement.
{"step": "CH3C(CH2)O* → CH3C(CH)O* + H*", "face": "Cu(111)", "about": "Part of a network of reactions for the thermal atomic layer deposition of Cu on itself. The slab was cut from the crystal at rev-vdW-DF2's lattice (a = 3.608 Å), and is 6.2 Å thick, with its lowest 50% of atoms held. In rev-vdW-DF2's tests of this slab with Cl, CO and an adatom, a finer k-mesh than the energies' moved an energy of adsorption by up to 0.02 eV (1.4%), a wider cell (where the site was the same) by 0.03 eV (2.2%), and more held layers by 0.04 eV (3.0%), where the percentages are of those energies' mean size.", "method": "Plane-wave PAW DFT in our DFT code. rev-vdW-DF2 made the structures and vibrations, from starts that learned potentials proposed, and r²SCAN+rVV10, optB88-vdW and RPBE are single points on those structures. optB88-vdW is close kin to rev-vdW-DF2, so their agreement shows little, and RPBE has no dispersion, so it binds large fragments too weakly. A star marks what is adsorbed. Each fragment is alone in its cell on a clean face, where a film that grows is crowded and rough. Energies are electronic, with no zero-point energy unless they say so. The slab is Cu64, with its lowest 32 atoms held, in a cell of 0.90 nm² by 25 Å, with a dipole correction. Its k-mesh is 2×2 shifted for structures and 4×4 shifted for energies, which are extrapolated from a Gaussian smearing of 0.2 eV. Each energy had a search for lower electronic states. rev-vdW-DF2's also tested for a magnet, and the other methods have spin only where it found one. Wavenumbers are with the slab held still, so by the reduced mass the stretch of a bond to one of its atoms is too low, by up to about half where that atom is much the lighter. Reactants and products are each at their lowest found, and apart, from runs that aren't among those timed here. Atoms count as bonded within 1.22 times the sum of their covalent radii plus 0.1 Å, and hollows of different stacking aren't told apart.", "search": "The learned potential PET-MAD began 18 scans and 40 guesses with the bonds half made, and refined the lowest, which it also tried at 24 other places. Another learned potential climbed from 32 copies of the lowest tops. DFT tried 2 of the lowest paths, and a lower one may exist. Moves between sites and conformers are taken to be faster than the step. One calculator jumped between all these structures, which is the likely cause of any warning on its trajectory's energy.", "known_errors": ["Against 15 barriers of small molecules on Ru, Rh, Ir and NiAl, derived from measurements (three are those of functionals that match molecular beams, one of them RPBE), the mean absolute error was 0.41 eV (46% of the mean size) in rev-vdW-DF2, 0.50 (55%) in r²SCAN+rVV10, 0.35 (39%) in optB88-vdW and 0.16 (18%) in RPBE. On average rev-vdW-DF2 put the 7 from the gas 0.56 eV (77%) too low, the 5 splittings on the surface 0.29 eV (31%) too low and the 3 recombinations 0.28 eV (22%) too high. In rev-vdW-DF2, 29 differences between them of over 0.2 eV (0.87 on average) were 58% off, and 86% had the right sign. So rev-vdW-DF2 missed our pass mark (0.2 eV and 25%, with differences under 50% off and 85% right in sign). RPBE met it. Trends between faces are barely tested. No measured case had a halogen, a precursor or a large ligand, or was on Mo or a silicide.", "A random 162 steps were searched again on PET-MAD alone, about three times as hard and from another seed. In rev-vdW-DF2 its top was over 0.1 eV lower (about 14% of a typical barrier) in 24, and that much higher in 11. Only 10 of the lower ones were converged saddles that lead to the products, and those were at most 0.5 eV lower.", "As a test of the program alone, VASP made r²SCAN+rVV10 single points on the same structures for 1099 steps of smaller fragments without spin. Its barriers differed from our DFT code's by a mean 0.004 eV (0.6% of their mean size), and by at most 0.03."], "outcome": "The top is a saddle that was converged on DFT's forces, with a negative curvature along its mode. DFT relaxations from its two sides gave the structures before and after it. Those could stop at 0.05 eV/Å, so either may be a shelf and no true minimum.", "top_above_the_reactants_eV": {"rev-vdW-DF2": 1.1, "r²SCAN+rVV10": 1.07, "optB88-vdW": 1.19, "RPBE": 1.14, "range": "0.12 eV, 11% of their mean size (0.12 eV without RPBE)"}, "reaction_energy_eV": {"rev-vdW-DF2": 0.39, "r²SCAN+rVV10": 0.33, "optB88-vdW": 0.45, "RPBE": 0.27, "range": "0.18 eV, 50% of their mean size (0.12 eV without RPBE)", "signs": "agree"}, "rates": {"about": "By transition-state theory, at kT/h over the highest in free energy of the top and the two sides, with no tunnelling, diffusion or count of equivalent paths. Where two fragments meet, a constant is per site, and is to be multiplied by both coverages. The adsorbate's atoms vibrate harmonically on a rigid slab, with imaginary modes and those under 50 cm⁻¹ raised to that, which understates the entropy of what is loosely bound.", "°C": [200, 300, 400], "forward": {"rev-vdW-DF2_zero_point_change_to_the_top_eV": -0.17, "rev-vdW-DF2_prefactor_over_the_top_at_300_°C_per_s": "4.4e+12", "log10_rate_constant_per_s": {"rev-vdW-DF2": [2.7, 4.5, 5.7], "r²SCAN+rVV10": [2.9, 4.7, 5.9], "optB88-vdW": [1.7, 3.7, 5.1], "RPBE": [2.2, 4.1, 5.4], "range": [1.2, 1.0, 0.8], "range_without_RPBE": [1.2, 1.0, 0.8]}}, "backward": {"rev-vdW-DF2_zero_point_change_to_the_top_eV": -0.04, "rev-vdW-DF2_prefactor_over_the_top_at_300_°C_per_s": "3.7e+12", "log10_rate_constant_per_s": {"rev-vdW-DF2": [5.4, 6.7, 7.6], "r²SCAN+rVV10": [5.0, 6.4, 7.3], "optB88-vdW": [5.1, 6.4, 7.4], "RPBE": [3.6, 5.2, 6.4], "range": [1.8, 1.5, 1.2], "range_without_RPBE": [0.4, 0.3, 0.3]}}}, "in_rev-vdW-DF2": {"apart": {"CH3C(CH2)O*": "C to 1 Cu (×2); O to 2 Cu", "CH3C(CH)O*": "C to 3 Cu; O to 1 Cu", "H*": "H to 3 Cu"}, "along_the_path": {"before": {"eV_against_the_top_on_the_structures_mesh": -1.11, "parting_C1–H3_Å": 1.1, "bonded": "C to 1 Cu (×2); O to 2 Cu"}, "top": {"eV_against_the_top_on_the_structures_mesh": 0.0, "parting_C1–H3_Å": 1.77, "bonded": "C to 2 Cu; H to 1 Cu; O to 2 Cu"}, "after": {"eV_against_the_top_on_the_structures_mesh": -0.4, "parting_C1–H3_Å": 2.67, "bonded": "C to 3 Cu; H to 3 Cu; C to 1 Cu; O to 2 Cu"}}, "at_the_top": {"bonds_to_the_slab_Å": {"C1–Cu(s)": [2.02, 2.11], "H3–Cu(s)": [1.6], "O9–Cu(s)": [2.04, 2.15]}, "own_bonds_Å": {"C1–H2": 1.1, "C1–C4": 1.4, "C4–C5": 1.5, "C5–H6": 1.1, "C5–H7": 1.1, "C5–H8": 1.1, "C4–O9": 1.32}, "bader_charge_e": -0.78, "bader_charges_e": {"C1": -0.35, "H2": 0.04, "H3": -0.08, "C4": 0.63, "C5": 0.03, "H6": 0.02, "H7": 0.03, "H8": 0.03, "O9": -1.12}, "work_function_eV": {"clean": 5.02, "with_it": 4.39}, "d_band_centre_of_the_bonded_atoms_when_clean_eV": -2.44, "largest_move_of_a_slab_atom_Å": 0.16, "wavenumbers_cm-1": "993i 72 103 133 164 205 225 295 463 508 542 609 794 882 984 996 1061 1267 1333 1343 1417 1431 1436 2940 2998 3025 3047", "structure_Å": "C1 0.00 0.00 1.70; H2 -0.85 0.21 2.36; H3 0.36 -1.66 1.19; C4 1.26 0.35 2.21; C5 1.42 1.17 3.45; H6 0.46 1.55 3.83; H7 1.90 0.55 4.23; H8 2.09 2.02 3.25; O9 2.39 -0.05 1.65; Cu(s) -0.62 -1.05 0.08; Cu(s) 0.53 1.23 0.06; Cu(s) 3.21 1.15 0.06; Cu(s) 2.02 -1.17 -0.01"}}, "run_times": ["a search for a fragment's poses with the learned potential PET-MAD (73 atoms): 814 s on 16 vCPUs (Intel Xeon).", "a search for a step's saddles with the learned potential PET-MAD (73 atoms): 1,363 s on 16 vCPUs (AMD EPYC).", "rev-vdW-DF2 search for a saddle and its ends in our DFT code, with the learned potential PET-MAD choosing the steps (73 atoms): 1,119 s on 16 vCPUs (Intel Xeon).", "rev-vdW-DF2 relaxation of a slab in our DFT code (64 atoms): 33 s on 16 vCPUs (AMD EPYC).", "rev-vdW-DF2 single point on a slab in our DFT code, with a search for lower electronic states, 3 runs (64 to 73 atoms): 22 to 346 s each on 16 vCPUs (AMD EPYC).", "r²SCAN+rVV10 single point on a slab in our DFT code, with a search for lower electronic states, 2 runs (64 to 73 atoms): 210 to 684 s each on 16 vCPUs (AMD EPYC, Intel Xeon).", "optB88-vdW single point on a slab in our DFT code, with a search for lower electronic states, 2 runs (64 to 73 atoms): 73 to 155 s each on 16 vCPUs (Intel Xeon).", "RPBE single point on a slab in our DFT code, with a search for lower electronic states, 2 runs (64 to 73 atoms): 50 to 84 s each on 16 vCPUs (AMD EPYC).", "searches for saddles and their ends with a learned potential, and not DFT (73 atoms): 15 s on one shared H100.", "rev-vdW-DF2 force constants of an adsorbate by finite differences in our DFT code, 2 runs (73 atoms): 381 to 742 s each on 16 vCPUs (AMD EPYC, Intel Xeon)."]}